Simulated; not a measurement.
{"formula": "CsAs4O6Br", "space_group": "P6/mmm", "property": "relaxed structure and formation energy", "method": {"name": "r²SCAN+rVV10", "program": "dft", "known_error": "On layered crystals in our tests, it missed measured formation enthalpies by 0.08 eV per atom and volumes by 1.9% on average. Its competing phases and elements may have used any of our builds. Put on one zero, their energies agreed within 0.13 meV per atom in nine of ten, but about one magnetic run in fifty ended in another state."}, "notes": ["A learned potential took the relaxation's first steps, and DFT finished it. No distortion of lower symmetry was looked for, except any that an order of spins or orbitals brings, so the crystal may be unstable against one.", "The hull is built from a list of measured and predicted phases of these elements, in the same method. Most of those were relaxed by a learned potential and then loosely by DFT, which in a few left the potential's cell as it was.", "Our list of phases has no other structure of this formula, so none was compared.", "The gap in r²SCAN+rVV10 is typically 20 to 30% too narrow, by our tests."], "values": {"formation_energy_eV_per_atom": -1.461, "energy_above_hull_meV_per_atom": 0, "cohesive_energy_eV_per_atom": 4.09, "band_gap_eV": 3.58, "gap_is_direct": false, "least_direct_gap_eV": 3.88, "density_g_per_cm3": 4.44, "volume_Å3_per_atom": 18.98, "magnetic_order": "none", "dimensions_of_bonding": 2, "is_polar": false, "nearest_neighbours_Å": {"As–O": 1.81, "Cs–O": 3.26, "As–Br": 3.56}, "neighbours": {"Cs": "12 O at 3.26 Å", "As": "3 O at 1.81 Å [AsO₃ trigonal pyramid]", "O": "2 As at 1.81 Å (115° apart) and 2 Cs at 3.26 Å", "Br": "12 As at 3.56 Å"}, "lowest_mixture_of_other_formulas": [{"formula": "As2O3", "space_group": "P2_1/c", "share_of_atoms": 0.833, "formation_energy_eV_per_atom": -1.299, "structure_is_from": "the Materials Project"}, {"formula": "CsBr", "space_group": "Pm-3m", "share_of_atoms": 0.167, "formation_energy_eV_per_atom": -2.06, "structure_is_from": "the Materials Project"}], "energy_above_that_mixture_meV_per_atom": -34}, "structure": {"cell": {"a": 5.274, "c": 9.454}, "sites": [["Cs", "1a", 0, 0, 0], ["As", "4h", "1/3", "2/3", 0.3052], ["O", "6i", 0.5, 0, 0.2023], ["Br", "1b", 0, 0, 0.5]], "relaxed_in": "r²SCAN+rVV10", "before_relaxation": {"source": "a calculated one, made by putting other elements into a structure from the Materials Project or the Crystallography Open Database and relaxing it with the learned potential PET-OMat", "space_group": "P6/mmm", "cell": {"a": 5.369, "c": 9.985}, "sites": [["Cs", "1a", 0, 0, 0], ["As", "4h", "1/3", "2/3", 0.3061], ["O", "6i", 0.5, 0, 0.2065], ["Br", "1b", 0, 0, 0.5]]}}, "notes_on_the_results": {"notes": ["Through its 3 O, As shares corners with 3 As (As–O–As 115°). That count leaves out Cs and Br.", "The strongest bonds, judged by their lengths, form layers and single Br atoms, and the shortest contact between those is As–Br at 3.56 Å.", "The formation energy is relative to bcc Cs, grey As, O₂ molecules and solid Br₂.", "The relaxed crystal is itself among the listed phases, one from OQMD.", "No moments survive from a start with parallel spins.", "The band gap is indirect, from L to Γ. The least direct gap lies at Γ."]}, "run_times": {"relaxation_and_ground_state": ["r²SCAN+rVV10 single point (12 atoms, 75 k-points, spin-polarised): 7 s on 4 vCPUs (AMD EPYC).", "r²SCAN+rVV10 relaxation (12 atoms, 75 k-points, 8 steps): 8 s on 4 vCPUs (AMD EPYC).", "r²SCAN+rVV10 relaxation (12 atoms, 196 k-points, 2 steps): 9 s on 16 vCPUs (Intel Xeon).", "r²SCAN+rVV10 single point with band energies, 2 runs (12 atoms, 75 k-points): 8 s (bands at 17 k-points) and 13 s (bands at 49 k-points) on 4 vCPUs.", "Together these used 4.8 vCPU-minutes."]}}